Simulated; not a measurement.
{"formula": "CsSrTaS4", "space_group": "P2_1/m", "property": "relaxed structure and formation energy", "method": {"name": "r²SCAN+rVV10", "program": "dft"}, "notes": ["A learned potential took the relaxation's first steps, and DFT finished it. No distortion of lower symmetry was looked for, except any that an order of spins or orbitals brings, so the crystal may be unstable against one.", "The values with spin–orbit coupling rest on a further run, with no atom moved. All the others leave it out.", "The hull is built from a list of measured and predicted phases of these elements, in the same method. Most of those were relaxed by a learned potential and then loosely by DFT, which in a few left the potential's cell as it was.", "In our tests the cohesive energies of 22 transition metals missed by 0.4 eV per atom on average, and a compound carries its elements' errors in proportion.", "A label such as S1 counts that element's sites, in the structure's order.", "Our list of phases has no other structure of this formula, so none was compared.", "The gap in r²SCAN+rVV10 is typically 20 to 30% too narrow, by our tests."], "structure": {"cell": {"a": 6.946, "b": 6.957, "c": 9.456, "beta": 108.3}, "sites": [["Cs", "2e", 0.2199, 0.25, 0.4344], ["Sr", "2e", 0.2697, 0.25, 0.9524], ["Ta", "2e", 0.7094, 0.25, 0.823], ["S", "2e", 0.9052, 0.25, 0.0643], ["S", "2e", 0.9062, 0.25, 0.6713], ["S", "4f", 0.5038, 0.006, 0.2172]], "relaxed_in": "r²SCAN+rVV10", "before_relaxation": {"source": "a calculated one from the Alexandria database", "space_group": "P2_1/m", "cell": {"a": 7.111, "b": 7.111, "c": 9.599, "beta": 107.15}, "sites": [["Cs", "2e", 0.2236, 0.25, 0.4341], ["Sr", "2e", 0.2714, 0.25, 0.9514], ["Ta", "2e", 0.7204, 0.25, 0.8296], ["S", "2e", 0.9118, 0.25, 0.0651], ["S", "2e", 0.9157, 0.25, 0.6782], ["S", "4f", 0.4887, 0.0024, 0.209]]}}, "values": {"formation_energy_eV_per_atom": -1.699, "energy_above_hull_meV_per_atom": 0, "cohesive_energy_eV_per_atom": 5.04, "band_gap_eV": 2.88, "gap_is_direct": false, "least_direct_gap_eV": 2.92, "density_g_per_cm3": 4.06, "volume_Å3_per_atom": 30.99, "magnetic_order": "none", "formation_energy_with_spin_orbit_eV_per_atom": -1.698, "band_gap_with_spin_orbit_eV": 2.87, "least_direct_gap_with_spin_orbit_eV": 2.92, "dimensions_of_bonding": 3, "is_polar": false, "nearest_neighbours_Å": {"Ta–S": 2.26, "Sr–S": 3.03, "Cs–S": 3.5}, "neighbours": {"Cs": "8 S at 3.50 to 3.71 Å", "Sr": "8 S (6 at 3.03 to 3.13 and 2 at 3.67 Å) and 2 Ta at 3.63 and 3.69 Å [1 more S at 4.20 Å]", "Ta": "4 S (1 at 2.26 and 3 at 2.27 Å) [TaS₄ tetrahedron, angles 103 to 113°]", "S1": "1 Ta at 2.26 Å, 3 Sr (1 at 3.03 and 2 at 3.67 Å) and 1 Cs at 3.50 Å", "S2": "1 Ta at 2.27 Å, 1 Sr at 3.04 Å and 3 Cs (1 at 3.58 and 2 at 3.65 Å)", "S3": "1 Ta at 2.27 Å, 2 Sr at 3.04 and 3.13 Å and 2 Cs at 3.68 and 3.71 Å"}, "lowest_mixture_of_other_formulas": [{"formula": "CsTaS3", "space_group": "Pnma", "share_of_atoms": 0.714, "formation_energy_eV_per_atom": -1.374, "structure_is_from": "Alexandria"}, {"formula": "SrS", "space_group": "Fm-3m", "share_of_atoms": 0.286, "formation_energy_eV_per_atom": -2.489, "structure_is_from": "the Materials Project"}], "energy_above_that_mixture_meV_per_atom": -7}, "notes_on_the_results": {"notes": ["Through its 8 S, Sr shares edges with 4 Sr and 4 Ta, and corners with 2 Sr. Through its 4 S, Ta shares edges with 4 Sr. That count leaves out Cs.", "The formation energy is relative to bcc Cs, fcc Sr (ferromagnetic in r²SCAN+rVV10, unlike the real metal; the moments lower that metal by about 8 meV per Sr atom), bcc Ta and orthorhombic S₈.", "The relaxed crystal is itself among the listed phases, one from Alexandria.", "No moments survive from a start with parallel spins.", "The band gap is indirect, from a point near k = (0.32, 0, 0.27) to Γ. The least direct gap lies at a point near k = (0.12, 0, 0.02). Here k is in the reciprocal axes of the conventional cell."], "on_the_method": {"known_error": "On compounds with a large volume per atom in our tests, it missed measured formation enthalpies by 0.06 eV per atom and volumes by 1.7% on average. Its competing phases and elements may have used any of our builds. Put on one zero, their energies agreed within 0.13 meV per atom in nine of ten, but about one magnetic run in fifty ended in another state."}}, "run_times": {"relaxation_and_ground_state": ["The learned potential PET-MAD, first guess at the structure, which DFT may not use (14 atoms): 17 s on 4 vCPUs (AMD EPYC).", "r²SCAN+rVV10 single point, 2 runs (14 atoms): 11 s (18 k-points) and 14 s (24 k-points, spin-polarised) on 4 vCPUs.", "r²SCAN+rVV10 single point (14 atoms, 90 k-points): 6 s on 16 vCPUs (AMD EPYC).", "r²SCAN+rVV10 relaxation (14 atoms, 24 k-points, 6 steps): 10 s on 16 vCPUs (AMD EPYC).", "r²SCAN+rVV10 single point with band energies, 2 runs (14 atoms, 24 k-points): 10 s (bands at 76 k-points) and 10 s (bands at 27 k-points) on 16 vCPUs (AMD EPYC).", "r²SCAN+rVV10+SOC single point with band energies (14 atoms, 18 k-points, bands at 13 k-points): 8 s on 16 vCPUs (AMD EPYC).", "Together these used 15 vCPU-minutes."]}}